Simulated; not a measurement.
{"formula": "MnTiTe4", "space_group": "P2/m", "property": "Bader charges", "method": {"name": "r²SCAN+rVV10, with Bader's analysis of the density", "program": "our DFT code", "known_error": "In our tests on over 100 crystals, our DFT code's and VASP's mean charges of an element differed by 0.01 e in the median, and by about 0.3 e at most, in perchlorates, where our DFT code's match a calculation with all the electrons."}, "notes": ["Sites are numbered by element in the order of the structure's list, and are given only where an element's atoms differ by 0.05 e or more.", "A Bader charge is not an oxidation state: in a salt it's usually smaller, and in an alloy it also counts how the atoms share the space.", "Our own script averages the atoms' charges, and gives any maximum of the density on a bond between two like atoms of a non-metal or metalloid to those atoms.", "Electrons between the atoms, as in an electride, count as an atom's unless the density has a maximum there.", "The values leave out spin–orbit coupling.", "The remaining notes are on the crystal's structure and ground state.", "r²SCAN+rVV10 can give a metal moments that are too large, or that the real one lacks, and can choose the wrong order."], "caution": "The crystal's structure or ground state is in some doubt; see the notes after the results.", "values": {"mean_charges_e": {"Mn": 0.86, "Ti": 1.49, "Te": -0.59}, "charges_of_unlike_sites_e": {"Te1": -0.63, "Te2": -0.55}, "mean_basin_volumes_Å3": {"Mn": 12.3, "Ti": 10.9, "Te": 35.0}}, "structure": {"cell": {"a": 6.62, "b": 3.855, "c": 6.389, "beta": 90.58}, "sites": [["Mn", "1a", 0, 0, 0], ["Ti", "1e", 0.5, 0.5, 0], ["Te", "2m", 0.3295, 0, 0.7421], ["Te", "2n", 0.1661, 0.5, 0.2483]], "relaxed_in": "r²SCAN+rVV10", "starting_structure": "a calculated one from the Alexandria database"}, "ground_state": {"method": "r²SCAN+rVV10", "program": "our DFT code", "energy_above_hull_meV_per_atom": 27, "magnetic_order": "ferromagnetic"}, "notes_on_the_results": {"notes": ["The remaining notes are on the crystal's structure and ground state.", "Another structure of this formula, one built by analogy with a form of TiTaTe₄, in space group P-3m1, lies 14 meV per atom below the crystal."]}, "run_times": {"this_property": ["Our DFT code, r²SCAN+rVV10 single point with Bader charges (6 atoms, 560 k-points, spin-polarised): 19 s on 16 vCPUs (AMD EPYC)."]}}